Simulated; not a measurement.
{"property": "XPS core-level shifts at a defect", "host": "α-quartz SiO₂", "formula": "SiO2", "space_group": "P3_221", "defect": "C on a site of Si", "symbol": "C_Si(0)", "charge": 0, "series": ["Core-level shifts of the host's atoms around a guest on a site of Si in α-quartz SiO₂"], "method": "Every value is calculated by DFT, and not measured, in the plane-wave PAW program VASP 6.6.1. The cell has 144 sites, on a lattice from r²SCAN in our DFT code, with one mean-value k-point, a cutoff of 410 eV and the PAW files C, O and Si_GW. The start is the lowest state of this charge in an earlier search of many sites, shapes and spins, in r²SCAN and HSE06. Its relaxation is in the meta-GGA r²SCAN, as a closed shell. That state's bonds, charges and core levels are used to choose at most three atoms, within 5.5 Å of the defect. On that structure, r²SCAN, the screened hybrid HSE06 and the GGA PBEsol give each one's binding energy as the difference of two total energies (ΔSCF), without and with a whole core hole. Its electron leaves the cell, the valence electrons relax, and the atoms and the other core electrons are held. The hole has no spin, and there is no spin–orbit coupling. Such an energy holds a constant of the PAW file, so only its shift is given, from a reference in the same supercell. Our own code aligns each cell with the perfect one by its far atoms' core levels, and takes out the potential of a charged defect's images, as Kumagai and Oba's point charges (Phys. Rev. B 89, 195205) in the crystal's calculated static permittivity. Bader charges are from critic2, with the smooth valence density summed in the whole density's basins, so they can differ from all-electron ones. The warm-ups start from neutral atoms' density, which in a charged cell draws a harmless warning from VASP's mixer (BRMIX).", "definitions": "A positive shift is to a higher binding energy. It's that between two peaks of one sample, with one Fermi level, in the limit of few defects. A defect that moves the Fermi level also moves all the peaks together, which isn't counted. A charged defect's own potential is counted, with no screening by free carriers or by a nearby defect of the other sign. The initial-state part is from the Kohn–Sham core level in the ground state, and the screening part is the rest, which is negative where the electrons screen the hole better than at the reference. The final state is the one that an SCF with a closed shell reached, and there are no satellites, widths or intensities. Few atoms lie beside a dilute defect, so a shift doesn't show that its peak could be seen. A small v is a vacancy.", "lab_check": "This method missed its lab check, whose mark was a mean miss of 25%. On 36 shifts of a host's atom with one or two known bonds changed, r²SCAN's mean miss was 0.63 eV, or 56% of the measured shifts' mean size (59% in HSE06 and 52% in PBEsol). Of the 34 that were measured at 0.3 eV or more, it gave 33 the right sign and 1 almost no shift, but it gave the smaller shift of Si–H in silicon the wrong sign. All are lines of O, C, Si, Ge or As, so no metal's line was checked, and none was measured at a lone defect in a bulk crystal. They are of the same bond at a surface, at an interface or in a film, where its strain, screening and charge differ. Our shift was too large in 13 of the 14 where our defect was charged (mostly O–H), and too small in 15 of the 22 where it was neutral. On 6 shifts between two forms of a guest, mostly in heavily doped or implanted samples, r²SCAN's mean miss was 2.55 eV (89%), with every sign right. Most of that miss is from two shifts in SiO₂ between forms of opposite charge, which it made about 2.5 times too large.", "known_error": "In our tests in r²SCAN, a cell about twice as large moved 35 shifts at 16 charged defects by a mean 0.02 eV (1.5% of their mean size) and at most 0.08, and 12 shifts at 6 neutral ones by a mean 0.04 eV (6%) and at most 0.15, at a deep defect in silicon. A cutoff of 600 eV with harder PAW files for the light elements moved 20 shifts by a mean 0.01 eV (0.7%). Like atoms' core levels in the perfect cells differ by up to 0.04 eV, and mostly by under 0.01, so a shift of under 0.1 eV means little. Searching 61 defects again, with three times the random moves, found a lower state at 7 of their 183 stable charges (4%).", "notes": ["C's own line isn't given, as this defect is the reference for C's other forms in this crystal.", "In our tests on a few gas molecules, the frozen core of this PAW file for Si made Si 2p shifts about 10% larger than all-electron ΔSCF's in PySCF with bonds to F or Cl, and about 20% with bonds to O."], "lines": [{"line": "O 1s", "atom": "O4", "which": "the O whose bonds the defect changes most, or one of several such, which is on or near a site of its own, 1.4 Å from the nearest part of the defect", "neighbours_in_r²SCAN": "1 C at 1.40 Å and 1 Si at 1.64 Å", "Bader_charge_in_r²SCAN_e": -1.39, "against": "the line of O in the perfect crystal", "shift_eV": {"r²SCAN": 0.38, "HSE06": 0.4, "PBEsol": 0.38}, "agreement_between_methods": "The three methods agree on the sign. They span 0.02 eV, or 5% of their mean size.", "parts_in_r²SCAN_eV": {"initial_state": 0.54, "screening": -0.16}, "alignment_and_images_included_in_r²SCAN_eV": -0.05, "reference_sites_in_r²SCAN": [{"neighbours": "2 Si at 1.61 to 1.62 Å", "Bader_charge_e": -1.62}]}, {"line": "Si 2p", "atom": "Si6", "which": "of the Si at and around the defect, the one with the largest initial-state shift, which is on or near a site of its own, 2.9 Å from the nearest part of the defect", "neighbours_in_r²SCAN": "4 O at 1.62 to 1.64 Å", "Bader_charge_in_r²SCAN_e": 3.23, "against": "the line of Si in the perfect crystal", "shift_eV": {"r²SCAN": 0.25, "HSE06": 0.26, "PBEsol": 0.23}, "agreement_between_methods": "The three methods agree on the sign. They span 0.03 eV, or 12% of their mean size.", "parts_in_r²SCAN_eV": {"initial_state": 0.31, "screening": -0.06}, "alignment_and_images_included_in_r²SCAN_eV": -0.05, "reference_sites_in_r²SCAN": [{"neighbours": "4 O at 1.61 to 1.62 Å", "Bader_charge_e": 3.23}]}], "structure_in_r²SCAN": {"shape": "One C lies on a 4-fold site of Si, with 4 O at 1.39 to 1.40 Å.", "largest_force_eV_per_Å": 0.02, "triplet_above_the_closed_shell_at_this_structure_and_k_point_eV": 6.87, "nearest_and_most_shifted_atoms": {"columns": "atom, x, y and z (Å from the defect's middle), Bader charge (e), and initial-state shift (eV; O 1s and Si 2p) from its own site in the perfect crystal, or for one of the defect's own atoms from its reference", "rows": ["C1 0.000 0.000 0.000 +2.32 –", "O2 -0.816 -1.018 -0.475 -1.40 +0.50", "O3 -0.828 1.013 0.468 -1.40 +0.51", "O4 0.814 0.466 -1.037 -1.39 +0.54", "O5 0.808 -0.462 1.045 -1.39 +0.53", "Si6 1.295 -1.890 1.695 +3.23 +0.31", "Si7 1.305 1.888 -1.695 +3.23 +0.31", "Si8 -1.019 2.084 1.695 +3.23 +0.29", "Si9 -1.013 -2.083 -1.706 +3.23 +0.27", "O10 1.420 -3.027 0.553 -1.61 +0.10", "O11 1.433 3.040 -0.569 -1.62 +0.09", "O12 0.374 2.402 2.438 -1.62 +0.04", "O13 0.366 -2.404 -2.468 -1.61 +0.01", "O14 -2.175 -1.693 2.466 -1.62 -0.10", "O15 -2.175 1.723 -2.489 -1.61 -0.10", "O16 0.296 2.404 -2.848 -1.62 +0.02"]}, "primitive_cell_Å": ["4.9192 0.0000 0.0000", "-2.4596 4.2602 0.0000", "0.0000 0.0000 5.4160"], "supercell_matrix": [[-2, 1, 0], [-2, -3, 0], [2, 1, 2]], "nearest_image_Å": 13}, "run_times": ["r²SCAN relaxation in VASP, with core levels and a triplet's single point (144 atoms): 675 s on 16 vCPUs (AMD EPYC).", "r²SCAN relaxation of the perfect cell in VASP, with core levels and Bader charges (144 atoms): 271 s on 16 vCPUs (Intel Xeon).", "r²SCAN single point in VASP, and its Bader charges in critic2, 2 runs (144 atoms): 191 to 196 s each on 16 vCPUs (AMD EPYC).", "r²SCAN single points without a core hole and with each, in VASP, from a semilocal warm-up, 3 runs (144 atoms): 248 to 745 s each on 16 vCPUs (AMD EPYC, Intel Xeon).", "HSE06 single point without a core hole, in VASP, from a semilocal warm-up, 2 runs (144 atoms): 511 to 608 s each on 16 vCPUs (AMD EPYC).", "HSE06 single point with a core hole, in VASP, from a semilocal warm-up, 4 runs (144 atoms): 545 to 1,044 s each on 16 vCPUs (AMD EPYC).", "PBEsol single points without a core hole and with each, in VASP, from a semilocal warm-up, 3 runs (144 atoms): 152 to 302 s each on 16 vCPUs (AMD EPYC, Intel Xeon).", "PBEsol single point without a core hole, in VASP, from a semilocal warm-up (144 atoms): 74 s on 16 vCPUs (Intel Xeon)."]}